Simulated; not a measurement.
{"formula": "WRu3", "space_group": "Pmmn", "property": "band gap", "method": {"name": "HSE06, without phonons or spin–orbit coupling", "program": "dft", "known_error": "In our tests HSE06 closed several narrow gaps, of up to 0.3 eV, and an optical one of 0.75 eV. A zero can also be false where the real crystal has a lower symmetry."}, "caution": "The crystal's structure or ground state is in some doubt; see the notes after the results.", "structure": {"origin_choice": 2, "cell": {"a": 4.334, "b": 5.476, "c": 4.739}, "sites": [["W", "2a", 0.25, 0.25, 0.1626], ["Ru", "2b", 0.25, 0.75, 0.1683], ["Ru", "4e", 0.25, 0.0001, 0.6669]], "relaxed_in": "r²SCAN", "starting_structure": "a calculated one from the Alexandria database"}, "values": {"band_gap_eV": 0.0, "band_gap_with_spin_orbit_eV": null}, "ground_state": {"method": "r²SCAN", "program": "dft", "energy_above_hull_meV_per_atom": 16, "band_gap_eV": 0.0, "band_gap_with_spin_orbit_eV": 0.0, "magnetic_order": "none"}, "notes_on_the_results": {"notes": ["HSE06 with spin–orbit coupling wasn't run, since so plain a metal would have no gap with it either.", "The remaining notes are on the crystal's structure and ground state.", "The crystal lies 16 meV per atom above another structure of this formula, one from the Materials Project in space group P6_3/mmc."]}, "run_times": {"this_property": ["HSE06 single point with band energies (8 atoms, 180 k-points, bands at 15 k-points): 3.7 min on 16 vCPUs (AMD EPYC)."]}}